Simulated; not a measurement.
{"formula": "CdZn7Se8", "space_group": "F-43m", "property": "point defect", "of": {"defect": "Zn on Cd's site"}, "method": {"name": "HSE06 supercell at one k-point, with the atoms held where r²SCAN left them after a search in PBEsol, and corrected for its size", "program": "VASP 6.6.1, with our DFT code for the band gap and the permittivities, and pydefect 0.10.1 for the correction", "known_error": "This sort of defect wasn't checked systematically, but donors' levels deeper than 0.1 eV were 0.3 eV from measured ones on average, and anion vacancies' 0.5 eV."}, "notes": ["VASP then ran HSE06 on one of the defect's structures and on the perfect cell, with the atoms held. Those are the states that were stable in r²SCAN or might become so, and the hybrid hasn't tested any other charge. The valence-band top is the perfect cell's highest level, moved by r²SCAN's step from its k-point to the true top, and the gap of 2.2 eV is HSE06's by our DFT code.", "An electron that might trap itself beside it wasn't sought. Only the nearest neighbours are listed, so longer bonds may be left out.", "The remaining notes are on the crystal's structure and ground state.", "The gap in r²SCAN is typically 20 to 30% too narrow, by our tests."], "values": {"host_band_gap_eV": 2.21, "stable_charges": [0], "transition_levels": []}, "structure": {"cell": {"a": 11.452}, "sites": [["Cd", "4a", 0, 0, 0], ["Zn", "4b", 0.5, 0.5, 0.5], ["Zn", "24g", 0.0007, 0.25, 0.25], ["Se", "16e", 0.3749, 0.3749, 0.3749], ["Se", "16e", 0.8692, 0.8692, 0.8692]], "relaxed_in": "r²SCAN", "starting_structure": "an ordered model of a disordered alloy, made by putting other elements into a structure from the Materials Project or the Crystallography Open Database and relaxing it with the learned potential PET-OMat"}, "ground_state": {"method": "r²SCAN", "program": "our DFT code", "energy_above_hull_meV_per_atom": 12, "magnetic_order": "none"}, "notes_on_the_results": {"notes": ["Charges from +2 to −2 were calculated, in a supercell of 64 atoms whose images lie 11.5 Å apart. There, at one mean-value k-point, away from Γ, VASP relaxed 15 defect structures with PBEsol, and then, with r²SCAN, the best at each charge that the defect held. A relaxation stops, often at its first step in the second functional, once it is predicted to gain under 4 meV more in the first or 8 meV in the second, and that gain is counted. One that runs out of steps may have up to 50 meV left. The size correction (after Kumagai and Oba) uses a static permittivity of 9.6.", "The defect is neutral at every Fermi level, with no level found in the gap. No positive state was found to be stable in the gap. No negative state was found to be stable in the gap.", "Counting from the valence-band top, the study from r²SCAN's energies, in the same gap, has no level in the gap.", "At a charge of 0, it has 4 Se at 2.44 Å, where Cd had 4 Se at 2.60 Å."]}, "run_times": {"this_property": ["Our DFT code, r²SCAN single point (16 atoms, 3×3×3 k-mesh): 6 s on 4 vCPUs (AMD EPYC).", "Our DFT code, HSE06 single point (16 atoms, 3×3×3 k-mesh): 28 s on 16 vCPUs (AMD EPYC).", "Our DFT code, r²SCAN single point with band energies (16 atoms, 4×4×4 k-mesh, bands at 4 k-points): 8 s on 4 vCPUs (AMD EPYC).", "Our DFT code, r²SCAN DFPT Γ-point phonons, permittivity and Born charges with their ground state (16 atoms, 4×4×4 k-mesh, 4×4×4 k-mesh for the density and further k-points of its own for the field's response): 78 s on 16 vCPUs (AMD EPYC).", "pydefect, finite-size charge corrections, 14 runs: 3 to 4 s each on 4 vCPUs (AMD EPYC), summing to 45 s.", "Its runs, timed or not, include those on the perfect crystal, and the semilocal search for the defect's structures."]}}